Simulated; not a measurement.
{"formula": "La2TaPt3Si4", "space_group": "P-4m2", "property": "Bader charges", "method": {"name": "r²SCAN, with Bader's analysis of the density", "program": "our DFT code", "known_error": "In our tests on over 100 crystals, our DFT code's and VASP's mean charges of an element differed by 0.01 e in the median, and by about 0.3 e at most, in perchlorates, where our DFT code's match a calculation with all the electrons."}, "notes": ["Sites are numbered by element in the order of the structure's list, and are given only where an element's atoms differ by 0.05 e or more.", "A Bader charge is not an oxidation state: in a salt it's usually smaller, and in an alloy it also counts how the atoms share the space.", "Our own script averages the atoms' charges, and gives any maximum of the density on a bond between two like atoms of a non-metal or metalloid to those atoms.", "Electrons between the atoms, as in an electride, count as an atom's unless the density has a maximum there.", "The values leave out spin–orbit coupling."], "structure": {"cell": {"a": 4.263, "c": 10.318}, "sites": [["La", "2g", 0, 0.5, 0.263], ["Ta", "1a", 0, 0, 0], ["Pt", "1b", 0.5, 0.5, 0], ["Pt", "2g", 0, 0.5, 0.6153], ["Si", "1c", 0.5, 0.5, 0.5], ["Si", "1d", 0, 0, 0.5], ["Si", "2g", 0, 0.5, 0.8588]], "relaxed_in": "r²SCAN", "starting_structure": "a calculated one from the Alexandria database"}, "values": {"mean_charges_e": {"La": 1.59, "Ta": 1.0, "Pt": -1.79, "Si": 0.29}, "charges_of_unlike_sites_e": {"Pt1": -1.43, "Pt2": -1.96, "Si1": 0.89, "Si2": 0.87, "Si3": -0.3}, "mean_basin_volumes_Å3": {"La": 20.3, "Ta": 16.7, "Pt": 24.2, "Si": 14.4}}, "ground_state": {"method": "r²SCAN", "program": "our DFT code", "energy_above_hull_meV_per_atom": 55, "magnetic_order": "none"}, "run_times": {"this_property": ["Our DFT code, r²SCAN single point with Bader charges (10 atoms, 486 k-points): 38 s on 4 vCPUs (AMD EPYC)."]}}